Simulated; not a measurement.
{"material": "amorphous Sb₃₈Ga₁₂Se₅₀", "family": "selector and phase-change alloys", "design": {"base": "Se", "second": "Sb", "second_percent": 38, "third": "Ga", "third_percent": 12, "fourth": null, "fourth_percent": 0}, "nominal_atomic_percent": {"Ga": 12.0, "Sb": 38.0, "Se": 50.0}, "method": "One cell of this glass, which learned potentials quenched from the melt and DFT then relaxed. One cell's values scatter about the glass's. The melts were cooled under a load, which was chosen to bring six trial glasses near their measured densities. So fast a quench leaves more disorder than a real glass has, and the composition may really crystallise or unmix. VASP then calculated the cells in r²SCAN+rVV10 at one k-point, without spin. A cell counts as relaxed if no force is over 0.15 eV/Å. A learned potential proposes how the ions follow a strain or a field, and directions in which it slides are pinned. That can leave one cell's modulus a fifth too high. The moduli are Voigt's averages, an upper bound. Neighbours are counted within 0.4 Å of the sum of their covalent radii but not across four-membered rings, and their means are over the atoms. The mean bond length averages each kind of bond's median. The formation energy is from the elements' crystals and molecules, whose runs had their own cutoff and k-meshes, with no correction. The electrons' responses are plain r²SCAN's. The spectrum is of independent electrons on a finer mesh, with the empty bands raised by HSE06's shift. Tauc's line is fitted where α is 100,000 to 400,000 per cm. The index is at 1550 nm, from that spectrum alone. The index leaves out the defects' absorption, below the Tauc gap or under 0.25 eV in r²SCAN. A nearly gapless cell's index can be a fifth from the others'.", "check_against_measurements": {"summary": "Against measurements on chalcogenide films and glasses, this method's mean error, and its root-mean-square error in a change, were: density 3% low and 4% (32 cases, and 1 with no value); Young's modulus 14% low and 20% (32 cases); index 7% high and 11% (18 cases); dielectric constant κ 4% high and 24% (8 cases, and 2 with no value); Tauc gap 22% low and 29% (27 cases). Over amorphous materials of all sorts, they were 1% high and 2% for 50 bond lengths, and 1% high and 13% for 53 coordination numbers. Between like materials the Tauc gap did no better than predicting no change. There were too few cases to judge dielectric constant κ. No formation energy or thermal conductivity was compared.", "properties": {"density": {"bar": "met", "least_change_taken_as_resolved": "10%"}, "Young's modulus": {"bar": "missed, with an error in a change of 20%, against a bar of 13% and 44% for predicting no change", "least_change_taken_as_resolved": "22%"}, "refractive index": {"bar": "missed, with an error in a change of 11%, against a bar of 3.5% and 22% for predicting no change", "least_change_taken_as_resolved": "13%"}, "mean bond length": {"bar": "missed, with an error in a change of 2.7% among films, against a bar of 2% and 22% for predicting no change", "least_change_taken_as_resolved": "4%"}, "mean coordination number": {"bar": "missed, with an error in a change of 13% (15% among films), against a bar of 10% and 69% for predicting no change", "least_change_taken_as_resolved": "17%"}}, "failed": {"Tauc gap, between like materials": "an error in a change of 29%, against a bar of 9% and 24% for predicting no change"}}, "atoms_in_the_cell": {"Ga": 12, "Sb": 38, "Se": 50}, "density_g_per_cm3": 5.115, "youngs_modulus_gpa": 21.091, "mean_coordination": 2.8, "mean_bond_length_angstrom": 2.611, "formation_energy_ev_per_atom": -0.255, "static_dielectric_constant": 19.729, "refractive_index": 3.403, "tauc_gap_ev": 1.224, "bulk_modulus_gpa": 17.095, "shear_modulus_gpa": 8.147, "electronic_dielectric_constant": 10.485, "hse06_gap_between_levels_at_gamma_ev": 0.94, "failures": [], "structure_from_the_learned_potential": {"cubic_cell_side_angstrom": 14.323, "positions_angstrom": {"Ga": [[1.544, 3.505, 13.183], [10.264, 0.55, 13.132], [7.538, 12.916, 13.855], [12.358, 4.052, 11.884], [2.521, 4.902, 4.886], [13.309, 1.05, 0.006], [6.314, 7.818, 10.168], [3.742, 2.678, 2.176], [11.491, 1.017, 9.31], [0.184, 3.436, 2.615], [0.454, 7.274, 2.282], [6.619, 9.867, 7.161]], "Sb": [[3.607, 12.863, 13.195], [10.637, 0.709, 3.145], [7.458, 6.039, 2.64], [0.195, 10.449, 8.923], [7.255, 0.915, 10.005], [14.105, 7.816, 5.802], [4.988, 5.868, 1.287], [5.085, 1.913, 13.088], [11.985, 12.008, 1.722], [6.607, 5.835, 13.26], [1.599, 10.436, 3.358], [4.607, 8.697, 1.778], [5.379, 4.165, 7.562], [7.118, 8.974, 3.202], [9.204, 4.478, 0.924], [0.37, 10.132, 13.738], [8.333, 8.091, 13.69], [3.148, 3.306, 9.194], [7.794, 4.105, 4.771], [10.805, 6.703, 0.055], [5.011, 14.009, 3.723], [12.25, 9.189, 7.569], [2.361, 7.108, 8.812], [4.246, 13.396, 8.309], [12.11, 14.223, 5.537], [7.394, 10.88, 11.042], [8.678, 11.992, 4.308], [0.884, 0.53, 10.314], [5.08, 1.073, 6.38], [9.2, 4.491, 9.478], [5.675, 9.773, 13.698], [2.025, 9.321, 7.003], [10.292, 3.578, 3.475], [9.113, 11.606, 8.671], [12.854, 7.033, 9.414], [12.36, 5.443, 4.714], [8.757, 6.638, 5.952], [1.638, 13.826, 5.335]], "Se": [[12.041, 3.328, 9.612], [2.807, 2.289, 6.79], [1.938, 12.632, 11.117], [3.411, 10.382, 12.583], [3.647, 12.136, 4.927], [13.53, 9.055, 3.411], [12.261, 9.822, 0.324], [0.35, 8.466, 10.686], [1.163, 11.906, 1.219], [8.023, 2.645, 8.091], [2.012, 4.1, 1.211], [13.667, 1.238, 2.336], [13.124, 5.449, 2.152], [1.397, 7.893, 0.197], [5.089, 9.509, 8.992], [7.121, 2.836, 11.727], [5.877, 2.699, 1.092], [5.558, 8.911, 5.251], [0.093, 5.115, 12.309], [8.337, 0.226, 4.287], [1.058, 1.158, 13.113], [1.65, 13.275, 7.903], [5.881, 11.97, 0.975], [11.031, 11.838, 5.394], [8.578, 8.336, 11.057], [0.311, 5.706, 7.995], [3.744, 6.101, 6.717], [0.502, 3.582, 4.967], [3.717, 3.987, 12.294], [8.478, 0.623, 0.297], [10.46, 0.951, 7.163], [0.078, 11.81, 4.961], [4.164, 1.085, 10.067], [4.479, 3.797, 4.119], [11.552, 2.621, 13.683], [8.842, 9.183, 7.744], [9.737, 0.129, 10.799], [10.563, 5.538, 7.478], [2.276, 7.01, 3.781], [12.162, 13.341, 13.677], [9.498, 11.429, 1.839], [2.924, 0.458, 2.403], [7.14, 12.287, 7.134], [10.79, 5.879, 11.94], [10.548, 7.298, 4.147], [6.964, 6.01, 8.684], [12.956, 13.665, 10.144], [9.142, 11.466, 12.848], [4.883, 7.33, 11.996], [6.006, 13.258, 11.867]]}}, "structure_relaxed_by_dft": {"cubic_cell_side_angstrom": 14.511, "positions_angstrom": {"Ga": [[1.539, 3.503, 13.338], [10.37, 0.553, 13.319], [7.612, 13.077, 14.037], [12.457, 4.082, 12.063], [2.576, 4.929, 4.923], [13.444, 1.094, 14.494], [6.349, 7.925, 10.34], [3.803, 2.749, 2.154], [11.633, 0.993, 9.454], [0.2, 3.518, 2.598], [0.484, 7.348, 2.343], [6.693, 10.013, 7.265]], "Sb": [[3.658, 13.044, 13.258], [10.785, 0.765, 3.218], [7.487, 6.071, 2.715], [0.175, 10.461, 8.983], [7.377, 0.992, 10.196], [14.372, 7.875, 5.826], [5.056, 5.971, 1.235], [5.144, 1.974, 13.227], [12.161, 12.216, 1.728], [6.731, 5.944, 13.4], [1.593, 10.608, 3.383], [4.742, 8.787, 1.875], [5.528, 4.279, 7.642], [7.257, 9.044, 3.311], [9.329, 4.594, 1.016], [0.411, 10.291, 13.997], [8.44, 8.255, 13.873], [3.296, 3.362, 9.27], [7.946, 4.136, 4.834], [10.918, 6.785, 14.51], [5.058, 14.239, 3.755], [12.46, 9.213, 7.552], [2.374, 7.141, 8.893], [4.343, 13.638, 8.409], [12.265, 14.444, 5.636], [7.49, 11.033, 11.147], [8.84, 12.237, 4.385], [0.891, 0.446, 10.43], [5.061, 1.173, 6.419], [9.328, 4.552, 9.58], [5.759, 9.958, 13.997], [2.054, 9.355, 7.076], [10.475, 3.642, 3.537], [9.214, 11.748, 8.782], [13.012, 7.055, 9.469], [12.57, 5.502, 4.828], [8.918, 6.67, 6.051], [1.689, 14.002, 5.416]], "Se": [[12.093, 3.339, 9.783], [2.764, 2.304, 6.94], [1.907, 12.726, 11.271], [3.468, 10.524, 12.852], [3.672, 12.328, 4.909], [13.761, 9.14, 3.508], [12.485, 9.983, 0.451], [0.327, 8.485, 10.76], [1.134, 12.096, 1.274], [8.131, 2.672, 8.244], [2.037, 4.143, 1.184], [13.794, 1.338, 2.319], [13.302, 5.561, 2.236], [1.454, 8.052, 0.286], [5.167, 9.615, 9.121], [7.168, 2.942, 11.89], [5.932, 2.817, 1.035], [5.629, 9.11, 5.302], [0.014, 5.114, 12.557], [8.495, 0.296, 4.388], [1.008, 1.151, 13.26], [1.759, 13.36, 7.978], [5.939, 12.165, 1.01], [11.195, 12.063, 5.489], [8.64, 8.46, 11.21], [0.329, 5.676, 8.137], [3.782, 6.135, 6.792], [0.552, 3.607, 4.955], [3.71, 4.015, 12.433], [8.538, 0.625, 0.257], [10.615, 0.97, 7.287], [0.073, 12.02, 4.972], [4.232, 1.097, 10.198], [4.538, 3.806, 4.151], [11.653, 2.628, 13.856], [8.939, 9.341, 7.787], [9.84, 0.157, 10.967], [10.723, 5.526, 7.549], [2.339, 7.048, 3.819], [12.297, 13.548, 13.846], [9.678, 11.632, 1.93], [3.003, 0.516, 2.432], [7.211, 12.455, 7.253], [10.891, 5.919, 12.095], [10.723, 7.35, 4.28], [7.051, 6.113, 8.829], [13.16, 13.78, 10.11], [9.204, 11.592, 13.023], [4.947, 7.419, 12.194], [6.11, 13.452, 12.034]]}}, "run_times": ["melt and quench on a learned NEP in LAMMPS, and an anneal on PET-MAD-S 1.6, 6 runs (100 atoms): 1,012 to 1,142 s each on 4 vCPUs (AMD EPYC).", "r²SCAN+rVV10 relaxation in VASP, 6 runs (100 atoms): 465 to 1,925 s each on 16 vCPUs (AMD EPYC).", "r²SCAN response to a field in VASP, 4 runs (100 atoms): 1,763 to 2,924 s each on 16 vCPUs (AMD EPYC).", "r²SCAN+rVV10 force constants in VASP, 4 runs (100 atoms): 537 to 984 s each on 16 vCPUs (AMD EPYC).", "r²SCAN+rVV10 elastic constants in VASP, 6 runs (100 atoms): 684 to 1,960 s each on 16 vCPUs (AMD EPYC, Intel Xeon).", "HSE06 levels in VASP, 4 runs (100 atoms): 139 to 207 s each on 16 vCPUs (AMD EPYC, Intel Xeon).", "r²SCAN optical spectrum in VASP, 4 runs (100 atoms): 446 to 1,147 s each on 16 vCPUs (AMD EPYC, Intel Xeon)."]}